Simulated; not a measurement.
{"formula": "Tl5GaCl6", "space_group": "C2/m", "property": "electric field gradients and quadrupole couplings", "method": {"name": "r²SCAN+rVV10", "program": "dft", "known_error": "In our tests on 74 crystals, 83 quadrupole couplings of various elements lay typically 10% from the measured ones, and within 25% four times in five, though small ones can be far off."}, "notes": ["The gradients are for atoms at rest. Vzz is the tensor's principal value of largest size. A coupling is the size of eQVzz/h, for the isotope's tabulated quadrupole moment Q (Stone, IAEA, INDC(NDS)-0833, 2021). A site's number counts its element's sites in the structure's order.", "Spin–orbit coupling is left out, which can move the gradients at and beside Tl. In our tests it moved some heavy elements' by next to nothing, and Bi's in Bi₂Se₃ by over half.", "We haven't compared a gradient at Tl1, Tl2 and Tl3 with measurement, so the known error doesn't cover it.", "The remaining notes are on the crystal's structure and ground state.", "Without spin–orbit coupling, the gap in r²SCAN+rVV10 of a halide of Tl or Pb is typically about 10% too narrow.", "With spin–orbit coupling a gap in r²SCAN+rVV10 is usually too narrow, so it needn't be nearer the real one than the gap without."], "caution": "Some of these results are doubtful; see the notes after them.", "structure": {"cell": {"a": 7.75, "b": 13.249, "c": 7.719, "beta": 109.13}, "sites": [["Tl", "2a", 0, 0, 0], ["Tl", "4g", 0, 0.3278, 0], ["Tl", "4h", 0, 0.1638, 0.5], ["Ga", "2d", 0, 0.5, 0.5], ["Cl", "4i", 0.2671, 0, 0.7561], ["Cl", "8j", 0.2368, 0.3403, 0.7374]], "relaxed_in": "r²SCAN+rVV10", "starting_structure": "a calculated one from the Alexandria database"}, "values": {"sites": {"Tl1": {"Vzz_1e21_V_per_m2": -3.37, "asymmetry": 0.1}, "Tl2": {"Vzz_1e21_V_per_m2": 1.37, "asymmetry": 0.85}, "Tl3": {"Vzz_1e21_V_per_m2": -1.56, "asymmetry": 0.72}, "Ga": {"Vzz_1e21_V_per_m2": 0.86, "asymmetry": 0.05, "isotope": "69Ga", "quadrupole_coupling_size_MHz": 3.56, "highest_NQR_line_MHz": 1.78}, "Cl1": {"Vzz_1e21_V_per_m2": 0.164, "asymmetry": 0.98, "isotope": "35Cl", "quadrupole_coupling_size_MHz": 0.324, "highest_NQR_line_MHz": 0.186}, "Cl2": {"Vzz_1e21_V_per_m2": -0.23, "asymmetry": 0.76, "Vzz_axis": "at 73° to its shortest bond (to Ga)", "isotope": "35Cl", "quadrupole_coupling_size_MHz": 0.453, "highest_NQR_line_MHz": 0.247}}}, "ground_state": {"method": "r²SCAN+rVV10", "program": "dft", "energy_above_hull_meV_per_atom": 85, "magnetic_order": "none"}, "notes_on_the_results": {"notes": ["By Löwdin's projections, Cl1's p orbital along the axis of Vzz holds 1.81 electrons, and the two across it 1.81 each on average; Cl2's p orbital along the axis of Vzz holds 1.81 electrons, and the two across it 1.81 each on average. These counts move charge from anions to cations, so they compare only between sites with like neighbours, and to about 0.03 electron. In our tests an imbalance of under 0.2 electron followed the gradient poorly.", "Where the asymmetry is near 1, Vzz's sign and axis say little."]}, "run_times": {"this_property": ["r²SCAN+rVV10 single point with electric field gradients (12 atoms, 96 k-points): 7 s on 16 vCPUs (Intel Xeon).", "r²SCAN+rVV10 single point (12 atoms, 96 k-points): 11 s on 16 vCPUs (Intel Xeon).", "Together these used 4.8 vCPU-minutes."]}}